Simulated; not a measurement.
{"material": "amorphous SiO₂/largely crystalline HfO₂ with an oxide layer of 75% Sm and 25% Rb", "family": "dipole layers between amorphous silica and largely crystalline hafnia", "design": {"dopant": "Rb", "codopant": "Sm", "share": 75}, "added_cations_1e14_per_cm2": {"Rb": 1.81, "Sm": 5.44}, "method": "Learned potentials made this structure. NEP89 quenched the two films, and PET-MAD relaxed them, and then, with every mass set to 25 u, melted the middle of the stack at 5000 K, held it at 3200 K for 4.5 ps, cooled it to 1400 K in 9 ps and then to 100 K, and relaxed it. r²SCAN in our DFT code at 500 eV (PAW, Γ point, dipole correction) then relaxed it for up to 12 steps, towards 0.12 eV/Å. Atoms tagged 0 stayed where the potentials put them, and those tagged 2 moved as one body. The undoped stacks' and crystalline oxides' values were calculated beforehand in our DFT code, with the same PAW files. A threshold shift is the vacuum step of a blank, which is the same stack with a layer of HfO₂, less this stack's. The learned potential is poor for open 4f shells, so it melted Y in place of Sm, and only the DFT relaxation tells the two apart. There Sm is trivalent, with its 4f electrons held in the core, so their levels are left out of the gap.", "check_against_measurements": "This method missed its check: for six elements, differences between mean shifts were 0.32 V off, where 0.25 was allowed and predicting no change gives 0.44. That supports a large change's direction, and not its size. The other quantities are unchecked. No measured shift was compared for Rb. No measured shift was compared for Sm.", "limits": "There is no silicon channel, gate metal or fixed charge, and the layer was put at the interface by hand. The potentials have no explicit long-range electrostatics. PET-MAD's energies favour large dipoles more than r²SCAN's do, so it probably exaggerates differences between layers. The slab's free faces can set its gap. The melt's height is fixed by an assumed volume for each oxide, which the added thickness mostly repeats.", "note": "This is one small glass. Its step scatters from glass to glass by 0.6 to 1.2 V, depending on the layer, so only the mean of many is a prediction. A state's shares are as our DFT code divides it among the atoms, and another division would give other shares.", "caution": "Some of these results are doubtful; see the notes after them.", "zero_of_the_shifts": "The blank only adds HfO₂ to HfO₂, which should shift nothing, yet its vacuum step lies 0.26 ± 0.05 V from that of the stack with no layer, for an unknown cause. So the zero of these shifts is unsure by about that much, and those from the blank were mostly more negative than the measured ones.", "threshold_shift_of_all_cells_V": {"mean": -0.799, "standard_error": 0.088, "cells": 126, "mean_from_the_stack_with_no_layer": -0.53}, "r2SCAN": {"vacuum_step_hafnia_less_silica_eV": 0.23, "slab_gap_eV": 3.558, "highest_filled_state_shares": {"O": 0.95, "Si": 0.0, "Hf": 0.05, "Sm": 0.0, "Rb": 0.0}, "lowest_empty_state_shares": {"O": 0.65, "Si": 0.27, "Hf": 0.0, "Sm": 0.07, "Rb": 0.01}, "threshold_shift_V": -1.506, "largest_force_left_eV_per_angstrom": 0.062, "dopants": {"Rb": {"effective_coordination_number": 6.63, "oxygen_bond_angstrom": 3.01, "share_of_its_oxygens_on_Si": 0.86, "share_of_its_oxygens_on_Hf": 0.29}, "Sm": {"effective_coordination_number": 5.06, "oxygen_bond_angstrom": 2.311, "share_of_its_oxygens_on_Si": 0.43, "share_of_its_oxygens_on_Hf": 0.61}}, "Si_O_Si_bridges": 42, "oxygens_on_one_Si": 12, "O_O_bonds": 0}, "structure_from_the_learned_potentials": {"cell_angstrom": [10.5, 10.5, 29.0], "elements": "O O O O O O Si O Si Si Si O O O O O Si Si Si O O O O O O Si Si Si O O O Si O O O O Si O O O O Si O O O O Si Si O O Si Si O O Si O O O O O Si Si Si Si O O O Si O O O Si O O Hf O O Hf Hf Hf O O O Hf O O O O Hf O O O Hf O O Hf O O O O Hf O Hf O O Hf O O O O O O Hf Hf Hf O Hf Hf O O O Hf Hf O Hf O O O Hf O Hf O O O O O O O O Hf Hf O O Hf Sm O O O Sm Sm Sm Sm Rb Rb O O O O O O O Sm", "tags": "010001100100101110101101100111011110100001101111011100001100000110101010222211121121122122122121222111221222211122111111122211121211212121222211111111111111111111", "positions_angstrom": [[2.609, 7.785, 8.039], [6.886, 5.802, 11.404], [5.663, 5.964, 8.256], [4.306, 8.141, 6.091], [8.296, 1.01, 5.928], [7.661, 8.375, 11.514], [8.846, 2.352, 11.236], [8.242, 5.737, 7.251], [5.286, 4.387, 8.19], [0.168, 7.276, 15.106], [10.488, 8.053, 6.205], [6.395, 3.799, 7.18], [2.079, 2.471, 9.564], [2.153, 3.563, 5.471], [5.439, 4.055, 9.775], [1.192, 9.626, 9.347], [0.655, 5.918, 10.97], [8.825, 5.439, 5.765], [2.198, 8.303, 9.5], [3.838, 4.085, 7.528], [4.479, 1.479, 9.674], [3.961, 6.179, 12.397], [0.274, 1.742, 5.761], [7.771, 3.341, 10.482], [4.295, 9.172, 12.938], [6.728, 1.001, 6.258], [0.624, 3.317, 6.005], [3.619, 0.198, 13.162], [7.908, 6.94, 9.421], [9.007, 9.29, 9.564], [6.477, 1.127, 7.886], [5.486, 0.419, 8.98], [1.33, 7.278, 10.427], [6.359, 10.095, 10.136], [0.662, 4.839, 9.787], [6.797, 8.0, 7.275], [0.71, 3.322, 9.221], [1.538, 8.068, 5.687], [9.853, 0.628, 7.955], [2.889, 5.972, 6.016], [6.051, 10.086, 5.834], [3.044, 4.787, 12.554], [10.112, 2.502, 10.16], [4.785, 4.361, 5.111], [3.358, 3.559, 11.49], [1.483, 5.3, 12.213], [3.279, 2.15, 10.648], [10.268, 9.508, 8.591], [9.567, 6.902, 5.467], [8.864, 2.659, 12.798], [7.888, 9.81, 10.604], [8.119, 6.812, 11.0], [9.976, 4.324, 5.435], [4.895, 9.647, 8.155], [7.15, 6.618, 8.068], [6.222, 2.207, 5.274], [3.095, 4.381, 14.107], [3.519, 8.645, 10.296], [7.487, 4.775, 5.002], [0.604, 3.731, 7.559], [3.409, 4.463, 5.994], [5.507, 8.925, 6.837], [6.265, 3.812, 5.56], [6.479, 4.14, 11.062], [5.956, 3.505, 12.398], [0.049, 7.833, 7.857], [9.919, 8.327, 19.17], [2.859, 7.511, 6.455], [9.604, 6.346, 11.395], [9.984, 9.557, 5.856], [8.457, 0.68, 11.216], [9.77, 0.587, 6.348], [8.839, 3.643, 21.984], [1.846, 8.894, 21.991], [7.089, 10.308, 22.47], [3.589, 1.248, 23.998], [8.133, 2.868, 16.122], [3.008, 0.941, 18.624], [1.949, 3.709, 19.754], [5.341, 2.395, 23.572], [3.64, 6.256, 16.349], [5.189, 4.997, 18.064], [3.594, 8.939, 23.949], [10.001, 6.69, 17.8], [0.254, 10.33, 20.432], [1.842, 6.172, 22.182], [7.092, 6.499, 23.994], [0.137, 4.5, 20.308], [7.09, 5.058, 22.468], [1.841, 3.644, 21.987], [3.605, 5.035, 20.285], [5.344, 3.641, 21.985], [3.59, 10.307, 22.473], [8.315, 10.284, 17.776], [8.84, 8.892, 21.988], [5.357, 3.911, 19.771], [0.092, 6.498, 23.996], [5.339, 0.921, 22.184], [7.091, 1.249, 23.994], [6.872, 0.18, 15.693], [7.354, 1.612, 17.355], [6.876, 3.128, 18.623], [8.84, 2.396, 23.569], [3.592, 3.69, 23.943], [4.635, 7.638, 19.09], [1.843, 7.643, 23.574], [1.841, 0.922, 22.183], [0.09, 1.25, 23.996], [3.593, 6.497, 23.994], [8.228, 7.156, 17.045], [9.11, 4.901, 18.229], [2.485, 4.373, 17.938], [0.091, 10.309, 22.472], [3.591, 5.058, 22.468], [1.352, 8.757, 19.744], [5.058, 0.044, 18.127], [5.219, 9.329, 19.744], [4.86, 0.285, 15.975], [7.044, 10.045, 20.334], [1.588, 6.931, 18.859], [2.91, 1.096, 16.587], [5.342, 7.644, 23.57], [1.841, 2.395, 23.572], [0.09, 8.94, 23.947], [3.439, 6.209, 18.315], [3.428, 10.089, 20.279], [3.961, 2.476, 19.59], [8.841, 0.919, 22.181], [1.647, 9.948, 15.926], [5.339, 8.892, 21.985], [8.918, 10.206, 19.631], [1.879, 9.744, 18.117], [5.342, 6.17, 22.179], [1.416, 1.976, 19.094], [7.088, 8.941, 23.944], [3.753, 9.111, 15.789], [7.091, 3.692, 23.946], [8.852, 1.748, 19.276], [0.088, 3.691, 23.943], [0.091, 5.059, 22.469], [8.842, 7.644, 23.573], [8.842, 6.171, 22.182], [0.28, 8.266, 16.488], [8.774, 3.687, 19.802], [5.004, 7.846, 11.426], [4.741, 1.049, 14.006], [2.273, 0.052, 14.037], [10.39, 0.138, 15.496], [4.037, 4.015, 16.086], [3.567, 7.338, 14.534], [8.678, 9.25, 15.887], [6.728, 2.718, 14.26], [0.26, 3.06, 14.968], [0.25, 9.68, 12.477], [3.14, 0.961, 11.765], [9.385, 7.825, 14.315], [7.134, 4.802, 20.416], [6.029, 4.557, 15.237], [5.466, 2.217, 16.446], [0.079, 5.876, 15.916], [1.529, 7.73, 14.347], [7.211, 5.036, 16.989]]}, "structure_after_r2SCAN": {"cell_angstrom": [10.5, 10.5, 29.0], "elements": "O O O O O O Si O Si Si Si O O O O O Si Si Si O O O O O O Si Si Si O O O Si O O O O Si O O O O Si O O O O Si Si O O Si Si O O Si O O O O O Si Si Si Si O O O Si O O O Si O O Hf O O Hf Hf Hf O O O Hf O O O O Hf O O O Hf O O Hf O O O O Hf O Hf O O Hf O O O O O O Hf Hf Hf O Hf Hf O O O Hf Hf O Hf O O O Hf O Hf O O O O O O O O Hf Hf O O Hf Sm O O O Sm Sm Sm Sm Rb Rb O O O O O O O Sm", "tags": "010001100100101110101101100111011110100001101111011100001100000110101010222211121121122122122121222111221222211122111111122211121211212121222211111111111111111111", "positions_angstrom": [[2.609, 7.785, 8.039], [6.977, 5.737, 11.396], [5.663, 5.964, 8.256], [4.306, 8.141, 6.091], [8.296, 1.01, 5.928], [7.743, 8.368, 11.508], [8.91, 2.345, 11.167], [8.242, 5.737, 7.251], [5.286, 4.387, 8.19], [0.489, 7.258, 14.953], [10.488, 8.053, 6.205], [6.395, 3.799, 7.18], [2.124, 2.442, 9.502], [2.153, 3.563, 5.471], [5.484, 4.04, 9.747], [1.173, 9.664, 9.298], [0.705, 5.923, 10.926], [8.825, 5.439, 5.765], [2.179, 8.356, 9.477], [3.838, 4.085, 7.528], [4.523, 1.508, 9.611], [4.047, 6.168, 12.11], [0.274, 1.742, 5.761], [7.825, 3.312, 10.405], [4.556, 9.25, 12.784], [6.728, 1.001, 6.258], [0.624, 3.317, 6.005], [3.822, 0.224, 13.082], [7.861, 6.969, 9.43], [8.99, 9.274, 9.51], [6.477, 1.127, 7.886], [5.505, 0.413, 8.979], [1.335, 7.301, 10.375], [6.397, 10.074, 10.112], [0.742, 4.834, 9.751], [6.797, 8.0, 7.275], [0.767, 3.316, 9.201], [1.538, 8.068, 5.687], [9.853, 0.628, 7.955], [2.889, 5.972, 6.016], [6.051, 10.086, 5.834], [3.116, 4.837, 12.425], [10.17, 2.482, 10.104], [4.785, 4.361, 5.111], [3.368, 3.583, 11.391], [1.534, 5.323, 12.162], [3.328, 2.16, 10.596], [10.254, 9.514, 8.566], [9.567, 6.902, 5.467], [8.979, 2.676, 12.716], [7.929, 9.8, 10.602], [8.165, 6.789, 10.998], [9.976, 4.324, 5.435], [4.895, 9.647, 8.155], [7.15, 6.618, 8.068], [6.222, 2.207, 5.274], [3.24, 4.533, 13.989], [3.455, 8.812, 10.267], [7.487, 4.775, 5.002], [0.604, 3.731, 7.559], [3.409, 4.463, 5.994], [5.507, 8.925, 6.837], [6.265, 3.812, 5.56], [6.539, 4.103, 11.022], [5.982, 3.421, 12.303], [0.049, 7.833, 7.857], [10.197, 8.379, 19.002], [2.859, 7.511, 6.455], [9.65, 6.312, 11.325], [9.984, 9.557, 5.856], [8.502, 0.676, 11.182], [9.77, 0.587, 6.348], [9.107, 3.703, 21.838], [2.114, 8.954, 21.845], [7.357, 10.367, 22.324], [3.857, 1.308, 23.852], [8.395, 2.936, 16.053], [3.265, 0.981, 18.506], [2.195, 3.724, 19.645], [5.609, 2.455, 23.426], [3.885, 6.275, 16.305], [5.408, 4.981, 17.958], [3.862, 8.999, 23.803], [10.314, 6.713, 17.675], [0.523, 10.38, 20.28], [2.11, 6.232, 22.036], [7.36, 6.558, 23.848], [0.4, 4.542, 20.177], [7.359, 5.117, 22.322], [2.11, 3.704, 21.841], [3.867, 5.078, 20.156], [5.612, 3.701, 21.839], [3.858, 10.367, 22.327], [8.527, 10.29, 17.652], [9.109, 8.952, 21.842], [5.626, 3.929, 19.668], [0.36, 6.558, 23.85], [5.607, 0.98, 22.038], [7.359, 1.309, 23.848], [7.125, 0.288, 15.5], [7.641, 1.65, 17.277], [7.136, 3.125, 18.568], [9.108, 2.455, 23.423], [3.86, 3.75, 23.797], [4.952, 7.67, 18.958], [2.111, 7.703, 23.428], [2.109, 0.982, 22.037], [0.358, 1.31, 23.85], [3.861, 6.556, 23.848], [8.546, 7.198, 16.898], [9.407, 4.944, 18.118], [2.678, 4.438, 17.849], [0.359, 10.369, 22.326], [3.859, 5.117, 22.322], [1.625, 8.816, 19.625], [5.32, 0.057, 18.001], [5.491, 9.362, 19.632], [5.117, 0.313, 15.902], [7.304, 10.113, 20.192], [1.863, 6.996, 18.748], [3.2, 1.167, 16.463], [5.61, 7.704, 23.424], [2.109, 2.455, 23.426], [0.358, 9.0, 23.801], [3.71, 6.239, 18.256], [3.685, 10.116, 20.131], [4.214, 2.507, 19.462], [9.109, 0.979, 22.035], [1.913, 9.947, 15.834], [5.607, 8.952, 21.839], [9.182, 10.235, 19.49], [2.144, 9.789, 17.98], [5.61, 6.229, 22.033], [1.67, 2.006, 18.947], [7.356, 9.0, 23.798], [4.029, 9.152, 15.651], [7.359, 3.751, 23.8], [9.13, 1.781, 19.102], [0.356, 3.751, 23.797], [0.359, 5.119, 22.323], [9.11, 7.704, 23.427], [9.11, 6.231, 22.036], [0.607, 8.269, 16.322], [9.034, 3.73, 19.671], [5.105, 7.891, 11.188], [4.913, 1.098, 13.93], [2.48, 0.032, 13.935], [10.676, 0.185, 15.391], [4.175, 3.944, 16.014], [3.927, 7.25, 14.41], [8.919, 9.272, 15.701], [6.944, 2.65, 14.177], [0.462, 3.106, 14.889], [0.509, 9.685, 12.369], [3.259, 0.988, 11.715], [9.714, 7.778, 14.125], [7.404, 4.874, 20.26], [6.19, 4.599, 15.071], [5.755, 2.245, 16.396], [0.37, 5.88, 15.794], [1.844, 7.703, 14.186], [7.444, 5.097, 16.848]]}, "notes_on_the_results": {"known_limit": "Where our DFT code holds a lanthanide's 4f shell in the core, it uses pslibrary's PAW files with an added f projector. That projector was set by agreement with VASP, so a repeat in VASP isn't wholly independent. "}, "run_times": ["melt and quench of 2 cells with the learned potential PET-MAD, 64 runs (162 atoms): 2,104 to 6,999 s each on 4 vCPUs (AMD EPYC, Intel Xeon).", "r²SCAN relaxation in our DFT code, 127 runs (162 atoms): 196 to 1,359 s each on 16 vCPUs (AMD EPYC, Intel Xeon).", "HSE06 single point in our DFT code, 4 runs (162 atoms): 490 to 1,117 s each on 16 vCPUs (AMD EPYC, Intel Xeon)."]}